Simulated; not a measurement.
{"formula": "ZnGaAlSe4", "space_group": "I-4", "property": "piezoelectric response", "method": {"name": "r²SCAN, from the Berry phases and stresses of strained cells, the Born charges and the vibrations at Γ, at 0 K", "program": "dft", "known_error": "In our tests of r²SCAN on three crystals like wurtzite, d₃₃ was 2 to 20% from the measured one, and a soft crystal's coefficients, or those whose electrons' and atoms' parts largely cancel, can be much further off."}, "notes": ["The coefficients are the independent ones of one domain, in Voigt's notation, with x along a and y in the plane of a and b. e is for a held strain, and d for a free crystal. Both change sign in the inverted crystal.", "The remaining notes are on the crystal's structure and ground state.", "The gap in r²SCAN is typically 20 to 30% too narrow, by our tests."], "caution": "Some of these results are doubtful; see the notes after them.", "structure": {"cell": {"a": 5.573, "c": 10.901}, "sites": [["Zn", "2a", 0, 0, 0], ["Ga", "2b", 0, 0, 0.5], ["Al", "2c", 0, 0.5, 0.25], ["Se", "8g", 0.2385, 0.2542, 0.6327]], "relaxed_in": "r²SCAN", "starting_structure": "a calculated one, made by putting other elements into a structure from the Materials Project or the Crystallography Open Database and relaxing it with the learned potential PET-OMat"}, "values": {"largest_longitudinal_e_C_per_m2": 0.09, "largest_longitudinal_d_pC_per_N": 1.2, "largest_shear_d_pC_per_N": 2.6, "size_of_hydrostatic_d_pC_per_N": 0.0, "largest_longitudinal_g_mV_m_per_N": 14.6, "largest_thickness_coupling_k2_percent": 0.1, "largest_shear_thickness_coupling_k2_percent": 0.2, "largest_clamped_film_e31f_C_per_m2": 0.1, "largest_harvesting_figure_GPa": 0.12, "e_C_per_m2": {"e14": 0.07, "e15": 0.01, "e31": 0.0, "e36": 0.1}, "d_pC_per_N": {"d14": 1.8, "d15": 0.3, "d31": 0.0, "d36": 2.6}, "elastic_constants_GPa": {"C11": 66.7, "C12": 31.3, "C13": 34.6, "C33": 69.5, "C44": 38.5, "C66": 37.7, "C16": 0.6}}, "ground_state": {"method": "r²SCAN", "program": "dft", "energy_above_hull_meV_per_atom": 2, "magnetic_order": "none"}, "notes_on_the_results": {"notes": ["The longitudinal e is largest in size along (x, y, z) = (0.60, 0.55, 0.58), at +0.09 C/m². Of that, −0.63 comes from the electrons with the atoms held, and +0.72 from the atoms' shifts.", "A plate's most nearly longitudinal thickness vibration has a coupling k² of up to 0.1%, with the plate's normal along (x, y, z) = (0.61, 0.55, 0.57). Along it, the static permittivity with the cell held is 9.1, and the stiffness against stretching is 96 GPa. A shear thickness vibration's k² is up to 0.2%, with the normal along (x, y, z) = (0.03, 0.71, 0.70). Its motion is along (x, y, z) = (1.00, −0.03, −0.02), with an e of 0.08 C/m² in size and a stiffness at zero field of 38.1 GPa. The static permittivity along that normal is 9.1.", "In a film that its substrate holds in the plane, the transverse coefficient e₃₁,f, which is the charge on its faces for a stretch in the plane, is up to 0.10 C/m² in size, with the film's normal along c. With that normal, e₃₁,f is −0.10 C/m² for a stretch along (x, y, z) = (−0.70, 0.71, 0.00), against +0.10 for one across that. Of the −0.10, +0.55 comes from the electrons with the atoms held, and −0.65 from the atoms' shifts. The harvesting figure e₃₁,f²/ε is up to 0.12 GPa, with the normal along c, where the film's relative permittivity is 9.1.", "In size, the largest longitudinal d is 1.2 pC/N, along (x, y, z) = (0.60, 0.55, 0.58). The largest voltage coefficient g of a plate with electrodes on its faces, which is d over the free crystal's permittivity, both along its normal, is 14.6 mV m/N, along (x, y, z) = (0.60, 0.55, 0.58). The largest shear coefficient of any cut is 2.6 pC/N in size, with the field along c, and the shear in the plane normal to the field. The crystal isn't polar, so an equal pressure on all sides gives no polarisation.", "The electrons' and the atoms' parts largely cancel, so e and the figures that follow from it are rough."]}, "run_times": {"this_property": ["r²SCAN DFPT Γ-point phonons, permittivity and Born charges with their ground state (7 atoms, 5×5×5 k-mesh, further k-points of its own for the field's response): 24 s on 16 vCPUs (AMD EPYC).", "r²SCAN single point with Berry-phase polarisation, 5 runs (7 atoms, 5×5×5 k-mesh): 10 to 54 s each on 4 vCPUs, summing to 2.7 min.", "Together these used 17 vCPU-minutes."]}}